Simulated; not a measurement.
{"formula": "Sr3As2", "space_group": "I-42d", "property": "refractive index and optical absorption", "method": {"name": "r²SCAN+rVV10 by independent particles, moved to HSE06's gap, without excitons, local fields, phonons or spin–orbit coupling", "program": "dft", "known_error": "In our tests on 54 crystals with direct gaps over 1.2 eV, it missed the refractive index measured below the gap by 3% on average, while Abbe numbers were about a quarter too high, and absorption near the edge was often only half the measured."}, "caution": "Some of these results are doubtful; see the notes after them.", "structure": {"cell": {"a": 9.496, "c": 28.368}, "sites": [["Sr", "16e", 0.0625, 0.1878, 0.0652], ["Sr", "16e", 0.0692, 0.1907, 0.3905], ["Sr", "16e", 0.0818, 0.1618, 0.7315], ["As", "8c", 0, 0, 0.1634], ["As", "8d", 0.3791, 0.25, 0.125], ["As", "16e", 0.1469, 0.2398, 0.2876]], "relaxed_in": "r²SCAN+rVV10", "starting_structure": "a guess, made by putting other elements into another crystal's structure, and relaxing or resizing it with learned potentials"}, "values": {"refractive_index_at_long_wavelengths": 2.97, "electronic_permittivity": 8.84, "refractive_index_at_589_nm": 3.1, "refractive_index_at_589_nm_by_polarisation": {"across c": 3.13, "along c": 3.04}, "birefringence_at_long_wavelengths": 0.064, "birefringence_at_589_nm": 0.084, "abbe_number": null, "onset_of_direct_absorption_at_1_per_μm_eV": 0.54, "onset_above_band_gap_eV": 0.06, "onset_of_direct_absorption_at_10_per_μm_eV": 2.44, "direct_absorption_at_589_nm_per_μm": 5.0, "efficiency_of_an_ideal_solar_cell_0.5_μm_thick_by_direct_absorption_percent": 13.2}, "ground_state": {"method": "r²SCAN+rVV10", "program": "dft", "energy_above_hull_meV_per_atom": 15, "magnetic_order": "none"}, "notes_on_the_results": {"notes": ["Every transition is moved up by 0.26 eV, which makes the least direct gap 0.48 eV, as in HSE06. That is also its band gap. The calculated cell is nearly 3 copies of a smaller one, whose bands it folds together, so the least direct gap here may be an indirect gap of that smaller cell.", "The transition across r²SCAN+rVV10's least direct gap, at Γ in this cell's folded zone, is weak: its Kane energy 2|p|²/m is 0.77 eV, as a mean over polarisations (1.1 across c and 0.00 along c). That is summed over the 2 transitions within about 0.03 eV of the lowest. The first transition at that point whose mean Kane energy is 1 eV or more lies 1.78 eV higher.", "Some polarisation reaches 1 per μm at 0.51 eV, and at 0.66 eV all of them do, a spread of 0.15 eV. By axis, it is first reached at 0.51 eV across c and 0.66 eV along c.", "Up to 7 eV, the mean ε₂, smoothed by 0.1 eV, has peaks of 2.1 at 1.4 eV and 12 at 3.2 eV.", "Light of 589 nm lies above the direct gap, so the index there is the real part of a complex one, which we haven't tested and which can change fast with the wavelength. The mean index rises by 0.5476 from 656 to 486 nm, for an Abbe number of 3.8, which doesn't count, since the crystal absorbs at or near those wavelengths.", "Sunlight (AM1.5G) offers 66.8 mA/cm² above the band gap of 0.48 eV, of which a film 500 nm thick on a mirror, with no reflection at its front, absorbs 63.3. With only the radiative loss of a perfect absorber with that gap, a film's efficiency would be 13.2%. That is as uncertain as the absorption near the edge.", "The shift exceeds the gap that it corrects, so the strength of the absorption near the edge is uncertain.", "The onsets share the error of HSE06's gap. In our tests on 27 semiconductors to which it gave under 1 eV, HSE06 missed the measured gap by 0.2 eV on average.", "The remaining notes are on the crystal's structure and ground state.", "The crystal lies 15 meV per atom above another structure of this formula, one built by analogy with a form of Sc₃As₂, in space group Pnma.", "In r²SCAN+rVV10, a gap as narrow as this crystal's is often half the real one, or less."]}, "run_times": {"this_property": ["HSE06 single point with band energies, 2 runs (40 atoms, 9 k-points): 87 s (bands at 1 k-point) and 2.5 min (bands at 3 k-points) on 32 vCPUs (Intel Xeon).", "r²SCAN+rVV10 single point with independent-particle optics (40 atoms, 32 k-points, 580 bands, k·p interpolation between the k-points): 2.6 min on 16 vCPUs (Intel Xeon).", "r²SCAN+rVV10 single point with independent-particle optics (40 atoms, 32 k-points, 1 k-point for the optics, 172 empty bands): 1.9 min on 16 vCPUs (Intel Xeon).", "Together these used 3.3 vCPU-hours."]}}